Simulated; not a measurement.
{"formula": "PdAg2Au3", "space_group": "P2_1/m", "property": "orbital make-up of the electronic states", "method": {"name": "r²SCAN, with Löwdin's projections of the states", "program": "our DFT code", "known_error": "In our tests on 61 crystals, our DFT code and VASP agreed within 0.05 eV on a centre and 1 point on a share nine times in ten, but another choice of orbitals often changes a share by 10 to 60% of itself, and typically moves a centre by 0.1 eV, or by 0.3 for an early metal's d and 0.7 for a metal's p."}, "notes": ["Our DFT code projects the states on free atoms' orbitals, made orthogonal by Löwdin's method, and our own script averages over energy, so counts and shares are approximate.", "A shell's centre is the mean energy of the middle 80% of its filled states, over all its element's atoms, and its marks are the means around their 10% and 90% points. Its count includes its share of the bonds, so a formally empty shell has one too.", "Energies are from the Fermi level, and states are counted down to −12 eV. A shell may have gaps between its marks, so its centre is a mean and needn't be a level. Weight in a distant band can pull a mark far out, and the centre too.", "Densities of states are of both spins, and are converged to about 5%, except beside narrow peaks and in dips. Those at the Fermi level are averaged over about 0.1 eV, so beside a steep edge they take in its tail.", "These states are calculated without spin–orbit coupling, which would split Au 5d."], "caution": "Some of these results are doubtful; see the notes after them.", "values": {"filled_shells": {"Pd 4d": {"electrons_per_atom": 9.5, "centre_eV": -2.16, "lower_mark_eV": -4.8, "upper_mark_eV": -1.1}, "Ag 4d": {"electrons_per_atom": 9.9, "centre_eV": -4.52, "lower_mark_eV": -6.1, "upper_mark_eV": -2.7}, "Au 5d": {"electrons_per_atom": 9.8, "centre_eV": -4.24, "lower_mark_eV": -6.1, "upper_mark_eV": -2.2}}, "states_at_the_fermi_level_per_eV_per_atom": 0.28, "mean_states_per_eV_per_atom_in_ranges_from_the_fermi_level": {"−1.5 to 0 eV": 0.61, "−0.3 to 0 eV": 0.27, "0 to 0.3 eV": 0.29, "0 to 1.5 eV": 0.26}, "shares_at_the_fermi_level_percent": {"Pd 4d": 18, "Au 5d": 14, "Ag 4d": 6, "the rest": 62}, "states_at_the_fermi_level_per_eV_per_atom_of_its_element": {"Pd 4d": 0.3, "Ag 4d": 0.049, "Au 5d": 0.08}}, "structure": {"cell": {"a": 5.792, "b": 4.05, "c": 8.663, "beta": 90.49}, "sites": [["Pd", "2e", 0.1235, 0.25, 0.2494], ["Ag", "2e", 0.1235, 0.25, 0.5825], ["Ag", "2e", 0.6271, 0.25, 0.9161], ["Au", "2e", 0.1219, 0.25, 0.9153], ["Au", "2e", 0.6247, 0.25, 0.2496], ["Au", "2e", 0.6293, 0.25, 0.586]], "relaxed_in": "r²SCAN", "starting_structure": "a calculated one from the Alexandria database"}, "ground_state": {"method": "r²SCAN", "program": "our DFT code", "energy_above_hull_meV_per_atom": 1, "magnetic_order": "none"}, "notes_on_the_results": {"notes": ["Within 1.5 eV of the Fermi level the density of states, per eV and atom and averaged over about 0.1 eV, is highest (2.18) at the lower end of that range. Within 1.5 eV of the Fermi level it is lowest (0.22) at −0.45 eV.", "The rest of the states lies in shells that aren't named, such as most elements' outer s, or in no orbital, as between the atoms. At the Fermi level it is so large that the named shells are a poor description. Most metals' empty p shells aren't projected on, so their neighbours' counts and shares take in part of that weight."]}, "run_times": {"this_property": ["Our DFT code, r²SCAN single point with density of states (12 atoms, 216 k-points, 1,536-point k-mesh for the density of states): 56 s on 16 vCPUs (AMD EPYC)."]}}